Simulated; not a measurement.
{"formula": "HfSiO4", "space_group": "I4_1/amd", "property": "point defect", "of": {"defect": "B on O's site"}, "method": {"name": "DD-RSH-CAM supercell at one k-point, with the atoms relaxed from where r²SCAN left them after a search in PBEsol, and corrected for its size, with r²SCAN's changes of energy in a larger supercell of 252 atoms", "program": "VASP 6.6.1, with our DFT code for the band gap and the permittivities, and pydefect 0.10.1 for the correction", "known_error": "This sort of defect wasn't checked systematically, but donors' levels deeper than 0.1 eV were 0.4 eV from measured ones on average, and anion vacancies' 0.2 eV; those tests had no larger supercell and no relaxation in the hybrid. This method failed a later check on impurities of many sorts, though it would have passed without the cases in Ge. It missed 6 of 24 measured levels, and we allowed at most a fifth. With each missed one put at a band edge, it was off by 19% of the gap on average, and a guess of mid-gap by 28%. That leaves out 82 more, which it hadn't settled or hadn't been run for. Of the 17 in hosts other than Ge it missed 3, and was off by 14%, against that guess's 25%."}, "notes": ["The remaining notes are on the crystal's structure and ground state.", "The gap in r²SCAN is typically 20 to 30% too narrow, by our tests."], "caution": "Some of these results are doubtful; see the notes after them.", "structure": {"origin_choice": 2, "cell": {"a": 6.582, "c": 5.971}, "sites": [["Hf", "4a", 0, 0.75, 0.125], ["Si", "4b", 0, 0.25, 0.375], ["O", "16h", 0, 0.0654, 0.1949]], "relaxed_in": "r²SCAN", "starting_structure": "a measured one from the Crystallography Open Database"}, "values": {"host_band_gap_eV": 8.92, "stable_charges": [3, 1, 0, -1, -2, -3], "further_charges_may_be_stable": true, "transition_levels": [{"charges": "+3/+1", "above_valence_band_eV": 4.93, "below_conduction_band_eV": 3.99}, {"charges": "+1/0", "above_valence_band_eV": 5.65, "below_conduction_band_eV": 3.27}, {"charges": "0/-1", "above_valence_band_eV": 5.68, "below_conduction_band_eV": 3.24}, {"charges": "-1/-2", "above_valence_band_eV": 6.66, "below_conduction_band_eV": 2.26}, {"charges": "-2/-3", "above_valence_band_eV": 7.25, "below_conduction_band_eV": 1.67}], "capture_of_a_carrier": {"charge_before": 0, "captures": "hole", "zero_phonon_line_eV": 5.65, "relaxation_energy_eV": 2.5, "mean_phonon_energy_meV": 45, "huang_rhys_factor": 56.0, "classical_barrier_to_nonradiative_capture_eV": 0.99, "emission_peak_if_radiative_eV": 3.14, "emission_width_at_300_K_eV": 0.94}}, "ground_state": {"method": "r²SCAN", "program": "our DFT code", "energy_above_hull_meV_per_atom": 0, "magnetic_order": "none"}, "notes_on_the_results": {"notes": ["Charges from +3 to −3 were calculated, in a supercell of 96 atoms whose images lie 11.1 Å apart. There, at one mean-value k-point, away from Γ, VASP relaxed 36 defect structures with PBEsol, and then, with r²SCAN, the best at each charge that the defect held. A relaxation stops, often at its first step in the second functional, once it is predicted to gain under 4 meV more in the first or 8 meV in the second, and that gain is counted. One that runs out of steps may have up to 50 meV left. The size correction (after Kumagai and Oba) uses a static permittivity of 11.6.", "VASP then relaxed the perfect cell and seven of the defect's structures in DD-RSH-CAM, on the same lattice. The perfect cell's atoms moved by up to 0.01 Å, which gained 0.12 eV, and the defect's structures were given the same moves beforehand. The valence-band top is the perfect cell's highest level, moved by r²SCAN's step from its k-point to the true top. The gap of 8.92 eV is DD-RSH-CAM's by our DFT code on r²SCAN's structure, less the 0.03 eV by which relaxing narrowed it at the cell's k-point. These values leave out spin–orbit coupling, which hardly changes the ground state's gap. DD-RSH-CAM's share of exact exchange falls from 100% at short range to 27% at long range, which is the inverse of the crystal's electronic permittivity, and is half way between at 0.3 Å. Where a band edge is made of d levels whose shell isn't full, DD-RSH-CAM's gap can be far too wide: by 1 to 3 eV in the monoxides from MnO to NiO (Liu et al., 2020, J. Phys.: Condens. Matter 32, 015502). In our tests it is 0.7 eV too wide in TiO₂, whose shell is empty, and in LiCoO₂, whose cobalt has no moment, it is 6.5 eV where HSE06 gives 4.2.", "With r²SCAN, VASP also relaxed the states that are stable or nearly so in a larger supercell, of 252 atoms whose images lie 14.5 Å apart, and corrected them likewise. That changed their energies by +0.15 eV at +3, +0.07 eV at +2, −0.02 eV at +1, −0.04 eV at 0, −0.02 eV at −1, +0.03 eV at −2 and +0.04 eV at −3. DD-RSH-CAM wasn't run in that cell, and its energies at those charges are given the same changes.", "As the Fermi level rises through the gap, the defect's charge goes from +3 to +1, then 0, then −1, then −2, then −3. (+3/+1) lies 4.93 eV above the valence-band top and 3.99 eV below the conduction-band bottom. It takes more than one electron at once (negative U), and there the charge +2 lies 0.63 eV higher. (+1/0) lies 5.65 eV above the valence-band top and 3.27 eV below the conduction-band bottom. (0/−1) lies 5.68 eV above the valence-band top and 3.24 eV below the conduction-band bottom. (−1/−2) lies 6.66 eV above the valence-band top and 2.26 eV below the conduction-band bottom. (−2/−3) lies 7.25 eV above the valence-band top and 1.67 eV below the conduction-band bottom.", "Counting from the valence-band top, the study from r²SCAN's energies, in HSE06's gap of 7.2 eV, has (+3/+1) at 3.78 eV; (+1/0) at 4.39 eV; (0/−1) at 4.52 eV; (−1/−2) at 5.49 eV; (−2/−3) at 6.08 eV. That puts (+3/+1) 3.46 eV, (+1/0) 2.86 eV, (0/−1) 2.72 eV, (−1/−2) 1.76 eV and (−2/−3) 1.16 eV below HSE06's conduction-band bottom.", "At a charge of −3, it has 1 Si at 1.77 Å and 2 Hf at 2.06 to 2.10 Å, where O had 1 Si at 1.62 Å and 2 Hf at 2.13 to 2.26 Å. At a charge of −2, with one unpaired electron and 52% of the atoms' spin on one B, it has 1 Si at 1.80 Å and 2 Hf at 2.12 to 2.24 Å, where O had 1 Si at 1.62 Å and 2 Hf at 2.13 to 2.26 Å. At a charge of −1, with two unpaired electrons and 71% of the atoms' spin on one B and one Hf, it has 1 Si at 1.84 Å and 2 Hf at 2.18 to 2.38 Å, where O had 1 Si at 1.62 Å and 2 Hf at 2.13 to 2.26 Å. At a charge of 0, with one unpaired electron and 76% of the atoms' spin on one B and one Hf, it has 1 Si at 1.90 Å and 2 Hf at 2.25 to 2.54 Å, where O had 1 Si at 1.62 Å and 2 Hf at 2.13 to 2.26 Å. At a charge of +1, it has 2 O at 1.65 Å, 1 Si at 1.95 Å and 1 Hf at 2.18 Å, where O had 1 Si at 1.62 Å and 2 Hf at 2.13 to 2.26 Å (of which 1 Hf is now 3.32 Å away), and lies 1.1 Å off the site.", "The defect's own relaxation in DD-RSH-CAM gained 0.04 eV at +3, 0.03 eV at +2, 0.03 eV at +1, 0.03 eV at 0, 0.02 eV at −1, 0.05 eV at −2 and 0.12 eV at −3.", "At a charge of 0 the defect can capture a hole from the valence-band top, which frees 5.65 eV. The atoms then move, by 5.3 amu^½ Å in mass-weighted distance, and give 2.50 eV to phonons, so the emission peaks at 3.14 eV. Of that relaxation, 0.38 eV is the correction for the cell's size, mostly for the ions' polarisation beyond it. The motion and its forces are only those within the cell. By the forces that set off that motion, the phonons' mean energy is 45 meV, and so the Huang–Rhys factor is 56. That makes the band 0.79 eV wide at half its height in the cold, and 0.94 eV at 300 K. The two states' parabolas cross 0.99 eV up, which is the classical barrier to capture without light. Any error in DD-RSH-CAM's gap passes into these energies. Stiff modes rule the phonons' mean energy, so the Huang–Rhys factor is a lower bound. This hybrid's light wasn't checked against measurement.", "No charge more positive than +3 was calculated, though it may reach one, so a level may be missing. Each charge's spin was chosen at a k-point that splits degenerate levels, and in PBEsol unless another came close there, so a higher one may be the true one. Only the nearest neighbours are listed, so longer bonds may be left out.", "The charge 0 is stable by only 0.01 eV, which is within this method's error, so it may not be stable at all.", "The functionals r²SCAN, HSE06 and DD-RSH-CAM agree that this defect can turn positive (a donor level) or negative (an acceptor level), but not on its charges: in r²SCAN and DD-RSH-CAM it is stable at a charge of +3, +1, 0, −1, −2 and −3; in HSE06 at +3, +1, −1, −2 and −3. A level counts here however deep it is, and needn't dope the crystal. Further charges may be stable in each. Of the levels that can be compared, (+3/+1) differs most: r²SCAN, HSE06 and DD-RSH-CAM put it 52%, 53% and 55% of the way up their gaps, and differ by 3% of the gap. These results aren't independent: each hybrid starts from r²SCAN's structures and spins and tries no other charge, and r²SCAN takes HSE06's band edges."]}, "run_times": {"this_property": ["Our DFT code, r²SCAN DFPT permittivity and Born charges with their ground state (12 atoms, 4×4×4 k-mesh, further k-points of its own for the field's response): 7 s on 4 vCPUs (AMD EPYC 9R45).", "Our DFT code, RPA@r²SCAN dielectric matrix at one q-point with its ground state (12 atoms, 4 k-points, 1,161 empty bands, 150 eV screening cutoff): 13 s on 16 vCPUs (AMD EPYC).", "Our DFT code, DD-RSH-CAM single point (12 atoms, 45 k-points): 21 s on 16 vCPUs (AMD EPYC).", "Our DFT code, DD-RSH-CAM's screened stand-in single point with band energies (12 atoms, 45 k-points, bands at 6 k-points): 49 s on 16 vCPUs (AMD EPYC).", "Our DFT code, r²SCAN single point (12 atoms, 4×4×4 k-mesh): 4 s on 4 vCPUs (AMD EPYC 9R45).", "Our DFT code, HSE06 single point with band energies (12 atoms, 45 k-points, bands at 6 k-points): 41 s on 16 vCPUs (AMD EPYC).", "Our DFT code, r²SCAN single point with band energies (12 atoms, 192 k-points, bands at 4 k-points): 10 s on 4 vCPUs (AMD EPYC).", "Our DFT code, r²SCAN DFPT Γ-point phonons, permittivity and Born charges with their ground state (12 atoms, 4×4×4 k-mesh, further k-points of its own for the field's response): 31 s on 4 vCPUs (AMD EPYC 9R45).", "pydefect, finite-size charge corrections, 53 runs: 1 to 4 s each on 4 vCPUs, summing to 2.0 min.", "Its runs, timed or not, include those on the perfect crystal, and the semilocal search for the defect's structures."]}}